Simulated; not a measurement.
{"formula": "TlTaH2Cl8", "space_group": "P-1", "property": "refractive index and optical absorption", "method": {"name": "r²SCAN+rVV10 by independent particles, moved to HSE06's gap, without excitons, local fields, phonons or spin–orbit coupling", "program": "dft", "known_error": "In our tests on 54 crystals with direct gaps over 1.2 eV, it missed the refractive index measured below the gap by 3% on average, while Abbe numbers were about a quarter too high, and absorption near the edge was often only half the measured."}, "notes": ["Local fields would lower the index and the absorption most for light polarised perpendicular to its chains. If p, d or f levels of Tl form a band edge, spin–orbit coupling mixes them, which can shrink the spread between polarisations.", "The onsets share the error of HSE06's gap. We have no test on such crystals, and in our tests on other compounds of early transition metals HSE06 was usually wider than the measured gap, mostly an edge of absorption, by 0.4 to 1.0 eV.", "In our tests on five halides of Tl or Pb, HSE06's gap with the coupling was 0.4 to 1.0 eV narrower than the measured one.", "Coordinates of k are in the reciprocal axes of the conventional cell.", "The remaining notes are on the crystal's structure and ground state.", "The gap of a halide in r²SCAN+rVV10 is typically 25 to 35% too narrow, by our tests."], "caution": "Some of these results are doubtful; see the notes after them.", "values": {"refractive_index_at_long_wavelengths": 1.93, "electronic_permittivity": 3.72, "refractive_index_at_589_nm": 2.01, "refractive_index_at_589_nm_by_polarisation": {"at 27° from b": 1.96, "at 39° from a": 1.99, "at 33° from c": 2.09}, "birefringence_at_long_wavelengths": 0.094, "birefringence_at_589_nm": 0.125, "abbe_number": 14, "onset_of_direct_absorption_at_1_per_μm_eV": 3.56, "onset_above_band_gap_eV": 0.0, "onset_of_direct_absorption_at_10_per_μm_eV": 3.64, "direct_absorption_at_589_nm_per_μm": 0, "efficiency_of_an_ideal_solar_cell_0.5_μm_thick_by_direct_absorption_percent": 1.0}, "structure": {"cell": {"a": 6.415, "b": 6.2, "c": 8.123, "alpha": 79.03, "beta": 72.62, "gamma": 81.96}, "sites": [["Tl", "1a", 0, 0, 0], ["Ta", "1f", 0.5, 0, 0.5], ["H", "2i", 0.2768, 0.4435, 0.2036], ["Cl", "2i", 0.1682, 0.8378, 0.6348], ["Cl", "2i", 0.2217, 0.4912, 0.0577], ["Cl", "2i", 0.3007, 0.348, 0.4699], ["Cl", "2i", 0.5198, 0.0558, 0.7748]], "relaxed_in": "r²SCAN+rVV10", "starting_structure": "a calculated one from the Alexandria database"}, "ground_state": {"method": "r²SCAN+rVV10", "program": "dft", "energy_above_hull_meV_per_atom": 28, "magnetic_order": "none"}, "notes_on_the_results": {"notes": ["Every transition is moved up by 0.67 eV, which makes the least direct gap 3.55 eV, as in HSE06. That is also its band gap.", "The transition across r²SCAN+rVV10's least direct gap, at the zone-boundary point k = (0.5, 0.5, 0), is allowed: its Kane energy 2|p|²/m is 1.21 eV, as a mean over polarisations.", "Some polarisation reaches 1 per μm at 3.55 eV, and at 3.84 eV all of them do, a spread of 0.29 eV. The first polarisation lies at 41° from c and the last at 29° from a, 86° apart.", "Up to 11 eV, the mean ε₂, smoothed by 0.1 eV, has peaks of 5.6 at 4.7 eV, 4.1 at 7.6 eV and 3.4 at 9.4 eV.", "Spin–orbit coupling, which is left out, narrows the least direct gap by 0.07 eV, and may move the onsets by as much.", "The remaining notes are on the crystal's structure and ground state.", "The crystal's relaxation moved far from the starting structure."]}, "run_times": {"this_property": ["HSE06 single point with band energies (12 atoms, 40 k-points, bands at 4 k-points): 23 s on 16 vCPUs (Intel Xeon).", "r²SCAN+rVV10 single point with independent-particle optics (12 atoms, 60 k-points, 103 bands, k·p interpolation between the k-points): 28 s on 16 vCPUs (Intel Xeon).", "r²SCAN+rVV10 single point with independent-particle optics (12 atoms, 60 k-points, 1 k-point for the optics, 30 empty bands): 21 s on 16 vCPUs (Intel Xeon).", "Together these used 19 vCPU-minutes."]}}